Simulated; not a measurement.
{"formula": "GeSeF", "space_group": "C2/m", "property": "Bader charges", "method": {"name": "r²SCAN+rVV10, with Bader's analysis of the density", "program": "our DFT code", "known_error": "In our tests on over 100 crystals, our DFT code's and VASP's mean charges of an element differed by 0.01 e in the median, and by about 0.3 e at most, in perchlorates, where our DFT code's match a calculation with all the electrons."}, "notes": ["A Bader charge is not an oxidation state: in a salt it's usually smaller, and in an alloy it also counts how the atoms share the space.", "Our own script averages the atoms' charges, and gives any maximum of the density on a bond between two like atoms of a non-metal or metalloid to those atoms.", "The remaining notes are on the crystal's structure and ground state.", "The gap in r²SCAN+rVV10 is typically 20 to 30% too narrow, by our tests."], "values": {"mean_charges_e": {"Ge": 1.18, "Se": -0.46, "F": -0.72}, "mean_basin_volumes_Å3": {"Ge": 15.8, "Se": 34.1, "F": 18.1}}, "structure": {"cell": {"a": 14.712, "b": 3.599, "c": 5.435, "beta": 107.79}, "sites": [["Ge", "4i", 0.0827, 0, 0.4967], ["Se", "4i", 0.3698, 0, 0.7125], ["F", "4i", 0.1483, 0, 0.8248]], "relaxed_in": "r²SCAN+rVV10", "starting_structure": "a calculated one from the Alexandria database"}, "ground_state": {"method": "r²SCAN+rVV10", "program": "our DFT code", "energy_above_hull_meV_per_atom": 88, "magnetic_order": "none"}, "run_times": {"this_property": ["Our DFT code, r²SCAN+rVV10 single point with Bader charges (6 atoms, 288 k-points): 18 s on 4 vCPUs (AMD EPYC)."]}}